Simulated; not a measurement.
{"formula": "La2In3Sn3", "space_group": "Pmmm", "property": "electric field gradients and quadrupole couplings", "method": {"name": "r²SCAN", "program": "dft", "known_error": "In our tests on 74 crystals, 83 quadrupole couplings of various elements lay typically 10% from the measured ones, and within 25% four times in five, though small ones can be far off."}, "notes": ["The gradients are for atoms at rest. Vzz is the tensor's principal value of largest size. A coupling is the size of eQVzz/h, for the isotope's tabulated quadrupole moment Q (Stone, IAEA, INDC(NDS)-0833, 2021). A site's number counts its element's sites in the structure's order.", "Spin–orbit coupling is left out, which can move the gradients at and beside In and Sn. In our tests it moved some heavy elements' by next to nothing, and Bi's in Bi₂Se₃ by over half."], "caution": "Some of these results are doubtful; see the notes after them.", "structure": {"cell": {"a": 4.78, "b": 4.86, "c": 9.428}, "sites": [["La", "2q", 0, 0, 0.2527], ["In", "1e", 0, 0.5, 0], ["In", "2t", 0.5, 0.5, 0.2455], ["Sn", "1b", 0.5, 0, 0], ["Sn", "1d", 0.5, 0, 0.5], ["Sn", "1g", 0, 0.5, 0.5]], "relaxed_in": "r²SCAN", "starting_structure": "a calculated one from the Materials Project"}, "values": {"sites": {"La": {"Vzz_1e21_V_per_m2": 0.9, "asymmetry": 0.52, "isotope": "139La", "quadrupole_coupling_size_MHz": 4.5, "highest_NQR_line_MHz": 0.937}, "In1": {"Vzz_1e21_V_per_m2": 9.67, "asymmetry": 0.78, "Vzz_axis": "along a", "isotope": "115In", "quadrupole_coupling_size_MHz": 181, "highest_NQR_line_MHz": 28.6}, "In2": {"Vzz_1e21_V_per_m2": 9.31, "asymmetry": 0.29, "Vzz_axis": "along c", "isotope": "115In", "quadrupole_coupling_size_MHz": 174, "highest_NQR_line_MHz": 28.8}, "Sn1": {"Vzz_1e21_V_per_m2": 19.1, "asymmetry": 0.04}, "Sn2": {"Vzz_1e21_V_per_m2": 20.1, "asymmetry": 0.39}, "Sn3": {"Vzz_1e21_V_per_m2": 17.1, "asymmetry": 0.33}}}, "ground_state": {"method": "r²SCAN", "program": "dft", "energy_above_hull_meV_per_atom": 0, "magnetic_order": "none"}, "notes_on_the_results": {"notes": ["By Löwdin's projections, In1's p orbital along the axis of Vzz holds 0.54 electrons, and the two across it 0.67 each on average; In2's p orbital along the axis of Vzz holds 0.54 electrons, and the two across it 0.67 each on average. These counts move charge from anions to cations, so they compare only between sites with like neighbours, and to about 0.03 electron. In our tests an imbalance of under 0.2 electron followed the gradient poorly.", "At La, Sn1, Sn2 and Sn3, a coarser mesh of k-points may change the gradient by up to a quarter, or by 0.04 × 10²¹ V/m² where it is small."]}, "run_times": {"this_property": ["r²SCAN single point with electric field gradients, 2 runs (8 atoms): 13 s (900 k-points) and 27 s (1,728 k-points) on 16 vCPUs (AMD EPYC).", "r²SCAN single point (8 atoms, 432 k-points): 24 s on 4 vCPUs (AMD EPYC).", "Together these used 12 vCPU-minutes."]}}